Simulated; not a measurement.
{"formula": "NaPu2F7", "space_group": "R-3m", "property": "effective masses", "method": {"name": "r²SCAN without spin–orbit coupling or phonons, as the bare bands' conductivity masses, averaged over each edge's carriers at 300 K", "program": "The DFT code and BoltzTraP2 26.3.1"}, "notes": ["A carrier's mass is the harmonic mean over directions.", "The distance to the next band is the least at one k-point, among the states within 0.1 eV of the edge.", "The masses are averaged over magnetic domains.", "The moments are held in their order, which a real crystal may have lost at 300 K. Another order, even of nearly the same energy, can halve or double a heavy mass.", "Values are capped at 50 mₑ. A heavier mass is only rough, and the interpolation's noise can make it far too light.", "In reality an actinide's 5f bands are much changed by spin–orbit coupling and by correlation, which are left out, so the figures for any edge that is made of them are only a rough guide.", "The remaining notes are on the crystal's structure and ground state.", "A partly filled 5f shell has several states in r²SCAN, and a calculation can end in one that is up to 0.1 eV per atom above the lowest, with another gap and another ranking of the magnetic orders.", "r²SCAN puts the filled 5f levels of plutonium too high and the empty ones too low, so the real gap may be much wider than r²SCAN's, as it was by 1.5 to 2 eV in our tests of three dioxides.", "With spin–orbit coupling a gap in r²SCAN is usually too narrow, so it needn't be nearer the real one than the gap without.", "r²SCAN can choose the wrong magnetic order, or give one to a crystal that really has none."], "caution": "Some of these results are doubtful; see the notes after them.", "values": {"electron_mass_mₑ": "over 50", "electron_masses_by_direction_mₑ": {"in the ab plane": "over 50", "along c": "over 50"}, "electron_density_of_states_mass_mₑ": 48, "effective_density_of_conduction_states_at_300_K_per_cm3": 8.3e+21, "distance_to_the_next_conduction_band_of_its_spin_eV": 0.0, "hole_mass_mₑ": 38, "hole_masses_by_direction_mₑ": {"in the ab plane": 25, "along c": "over 50"}, "hole_density_of_states_mass_mₑ": 30, "effective_density_of_valence_states_at_300_K_per_cm3": 4.1e+21, "distance_to_the_next_valence_band_of_its_spin_eV": 0.0}, "structure": {"cell": {"a": 4.121, "c": 32.2}, "sites": [["Na", "3a", 0, 0, 0], ["Pu", "6c", 0, 0, 0.4288], ["F", "3b", 0, 0, 0.5], ["F", "6c", 0, 0, 0.0774], ["F", "6c", 0, 0, 0.2239], ["F", "6c", 0, 0, 0.3602]], "relaxed_in": "r²SCAN", "starting_structure": "a calculated one from the Alexandria database"}, "ground_state": {"method": "r²SCAN", "program": "dft", "energy_above_hull_meV_per_atom": 61, "magnetic_order": "antiferromagnetic"}, "notes_on_the_results": {"notes": ["Electrons: 470 mₑ in the ab plane and 2600 along c, with a harmonic mean of 650. Their density-of-states mass, with all bands and valleys, is 47.8 mₑ. Two bands of one spin meet at the edge, to within 5 meV.", "Holes: 25.3 mₑ in the ab plane and over 100000 along c, with a harmonic mean of 38.0. Their density-of-states mass, with all bands and valleys, is 29.9 mₑ. Two bands of one spin meet at the edge, to within 5 meV.", "The gap of these bands, 1.22 eV, is well under HSE06's, 3.83, so their edges may be other states than the real ones, or have other shapes.", "The magnetic cell is twice as large as the crystal's primitive cell. That folds the bands, so the next band can be the same one, brought from another wavevector.", "The remaining notes are on the crystal's structure and ground state.", "The ground state's moments on plutonium are the spins alone, without the orbital moments that spin–orbit coupling brings. The real moments on plutonium, and their order, may be quite different, or they may vanish."], "on_the_method": {"known_error": "We have no test on magnets or on bands as narrow as its electrons' and holes', whose masses depend strongly on the functional, and whose real carriers often hop as small polarons."}}, "run_times": {"this_property": ["r²SCAN single point with band energies, 5 runs (20 atoms, 196 k-points, spin-polarised): from 42 s (bands at 1 k-point) to 2.0 min (bands at 320 k-points) on 16 vCPUs (Intel Xeon), summing to 6.2 min.", "BoltzTraP2, band interpolation and Boltzmann transport (20 atoms, 24 bands, 58 irreducible k-points): 8 s on 4 vCPUs (Intel Xeon).", "Together these used 1.7 vCPU-hours."]}}